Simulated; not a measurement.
{"series": "XPS lines: O in place of N, in a stack of orthorhombic Hf₀.₅Zr₀.₅O₂ between TiN(111) electrodes with 5.6 more O per nm², by its depth", "what_changes": "its depth. The atom with the hole differs too, as each member says", "about": "These values are gathered from the members' own records, and the series may have further members that aren't given here. A pair of members is compared in the methods that have both. The methods disagree on it if two put it in opposite orders, each by more than any stated margin, and it's otherwise too close to tell if one is within that margin. Signs are counted likewise. A percentage is null where the mean size is within the margin. Agreement between methods doesn't show that they're right.", "quantities": [{"quantity": "the change that the defect makes in an atom's N 1s binding energy, in eV", "methods_and_checks": ["XPS binding energies by ΔSCF in VASP 6.6.1, with plane waves to 420 eV and PAW potentials, in the meta-GGA r²SCAN, the meta-GGA LAK and the GGA PBEsol, each self-consistent. A binding energy is the total energy with one core electron taken from one atom, less the ground state's, with the atoms held. The valence electrons relax about the hole. The hole is spherical and has no spin, and the other core electrons are frozen, so there are no multiplets, spin–orbit splittings, satellites or widths. The structures were relaxed beforehand in our DFT code's r²SCAN. The runs have the one k-point (¼, ¼, 0), 0.2 eV of Gaussian smearing and no spin. The electron goes to the Fermi level, so the cell stays neutral. The hole's periodic images are removed by this study's own model of a Gaussian charge between grounded plates, with the oxide's calculated optical permittivity. The metal's electrons screen the hole, partly on its own atom, whose gain is counted in the bands within about 1 eV of the Fermi level. Holes are made only in the metal and within about 5.5 Å of it, since in so small a cell a further one and its images can pull the oxide's conduction band down to the Fermi level. The defect has the lowest form that a search found near its site, from starts that were built by rule or proposed by learned potentials. It's named as it was built, and its bonds show what it became. Only a few of the added and near atoms have a hole. Most near ones were picked for a bond to an added atom or for the largest change of their potential in our DFT code, so they aren't typical. The Fermi level sets its charge. Its own images are removed by that model too, with the static permittivity and a charge that is fitted to the far atoms' levels. Each binding energy is calculated as a difference from the same line in a gas, and put on an absolute scale by the measured N 1s at 405.56 eV in NH₃ (as given in Huang, J. Chem. Theory Comput., 20, 7990, 2024). A shift uses no measured value. Against measurements, this study's HSE06 values (r²SCAN's at metals) were off on average by 0.32 eV (28.4%) in 55 shifts of atoms at interfaces or defects (with the right sign in 50 of the 51 of 0.3 eV or more), 0.33 eV (12.1%) in 16 shifts between layers (with the right sign in 16 of the 16 of 0.3 eV or more) and 0.42 eV (42% of a typical shift of 1 eV) in 38 lines counted from another element's or from a metal's Fermi level. Our marks are 25% with nine right signs in ten for each of the first two groups, and 0.5 eV for the third. By those, the first misses. Without GeO₂'s values, whose miss led us to change Ge's PAW file, the first group was 0.29 eV (26.6%) off, and the first misses. 49 more measured values have no calculated one. A measured peak's assignment to a bonding is itself often inferred, and some were measured on another shell, as Ga's and Ge's 3d. As a test of the frozen core, HSE06's shifts between gas molecules were set against all-electron ΔSCF in PySCF: N 1s was, on average over 5 shifts, 0.07 eV (2%) off. Each value is one atom's, in one small model, and atoms of one bonding differ by a few tenths of an eV in a glass. The core is frozen but for the hole."], "members": [{"member": "O in place of N (built at N74), 3.5 Å into the electrode from the electrode's outer plane at interface 1: N77, 3.0 Å from the defect's centre, with bonds to six Ti", "r²SCAN": 0.06, "LAK": 0.06, "PBEsol": 0.05}, {"member": "O in place of N (built at N102), 1.1 Å into the electrode from the electrode's outer plane at interface 1: N101, 3.0 Å from the defect's centre, with bonds to six Ti", "r²SCAN": 0.2, "LAK": 0.21, "PBEsol": 0.18}], "agreement": {"margin": 0.1, "all methods": {"on_each_member's_sign": {"agree": 1, "disagree": 0, "too_close_to_tell": 1}, "on_each_pair's_order": {"agree": 1, "disagree": 0}}, "LAK against r²SCAN": {"on_each_member's_sign": {"agree": 1, "disagree": 0, "too_close_to_tell": 1}, "on_each_pair's_order": {"agree": 1, "disagree": 0}, "mean_difference": 0.005, "mean_absolute_difference_as_percent_of_the_mean_size": 3.8, "mean_absolute_difference_in_changes_between_members_as_percent_of_their_mean_size": 7.1}, "PBEsol against r²SCAN": {"on_each_member's_sign": {"agree": 1, "disagree": 0, "too_close_to_tell": 1}, "on_each_pair's_order": {"agree": 1, "disagree": 0}, "mean_difference": -0.015, "mean_absolute_difference_as_percent_of_the_mean_size": 11.5, "mean_absolute_difference_in_changes_between_members_as_percent_of_their_mean_size": 7.1}}}, {"quantity": "the added atom's O 1s binding energy from the Fermi level, in eV", "methods_and_checks": ["XPS binding energies by ΔSCF in VASP 6.6.1, with plane waves to 420 eV and PAW potentials, in the meta-GGA r²SCAN, the meta-GGA LAK and the GGA PBEsol, each self-consistent. A binding energy is the total energy with one core electron taken from one atom, less the ground state's, with the atoms held. The valence electrons relax about the hole. The hole is spherical and has no spin, and the other core electrons are frozen, so there are no multiplets, spin–orbit splittings, satellites or widths. The structures were relaxed beforehand in our DFT code's r²SCAN. The runs have the one k-point (¼, ¼, 0), 0.2 eV of Gaussian smearing and no spin. The electron goes to the Fermi level, so the cell stays neutral. The hole's periodic images are removed by this study's own model of a Gaussian charge between grounded plates, with the oxide's calculated optical permittivity. The metal's electrons screen the hole, partly on its own atom, whose gain is counted in the bands within about 1 eV of the Fermi level. Holes are made only in the metal and within about 5.5 Å of it, since in so small a cell a further one and its images can pull the oxide's conduction band down to the Fermi level. The defect has the lowest form that a search found near its site, from starts that were built by rule or proposed by learned potentials. It's named as it was built, and its bonds show what it became. Only a few of the added and near atoms have a hole. Most near ones were picked for a bond to an added atom or for the largest change of their potential in our DFT code, so they aren't typical. The Fermi level sets its charge. Its own images are removed by that model too, with the static permittivity and a charge that is fitted to the far atoms' levels. Each binding energy is calculated as a difference from the same line in a gas, and put on an absolute scale by the measured O 1s at 539.9 eV in H₂O (as given in Huang, J. Chem. Theory Comput., 20, 7990, 2024). A shift uses no measured value. Against measurements, this study's HSE06 values (r²SCAN's at metals) were off on average by 0.32 eV (28.4%) in 55 shifts of atoms at interfaces or defects (with the right sign in 50 of the 51 of 0.3 eV or more), 0.33 eV (12.1%) in 16 shifts between layers (with the right sign in 16 of the 16 of 0.3 eV or more) and 0.42 eV (42% of a typical shift of 1 eV) in 38 lines counted from another element's or from a metal's Fermi level. Our marks are 25% with nine right signs in ten for each of the first two groups, and 0.5 eV for the third. By those, the first misses. Without GeO₂'s values, whose miss led us to change Ge's PAW file, the first group was 0.29 eV (26.6%) off, and the first misses. 49 more measured values have no calculated one. A measured peak's assignment to a bonding is itself often inferred, and some were measured on another shell, as Ga's and Ge's 3d. Of the shifts in the first two groups, O's 12 were 0.50 eV (32.1%) off. As a test of the frozen core, HSE06's shifts between gas molecules were set against all-electron ΔSCF in PySCF: O 1s was, on average over 15 shifts, 0.02 eV (1%) off. Each value is one atom's, in one small model, and atoms of one bonding differ by a few tenths of an eV in a glass. The core is frozen but for the hole."], "members": [{"member": "O in place of N (built at N74), 3.5 Å into the electrode from the electrode's outer plane at interface 1: O375, added, with bonds to six Ti", "r²SCAN": 531.26, "LAK": 531.26, "PBEsol": 531.33}, {"member": "O in place of N (built at N102), 1.1 Å into the electrode from the electrode's outer plane at interface 1: O375, added, with bonds to six Ti", "r²SCAN": 532.03, "LAK": 532.0, "PBEsol": 532.09}], "agreement": {"margin": 0.1, "all methods": {"on_each_member's_sign": {"agree": 2, "disagree": 0}, "on_each_pair's_order": {"agree": 1, "disagree": 0}}, "LAK against r²SCAN": {"on_each_member's_sign": {"agree": 2, "disagree": 0}, "on_each_pair's_order": {"agree": 1, "disagree": 0}, "mean_difference": -0.015, "mean_absolute_difference_as_percent_of_the_mean_size": 0.0, "mean_absolute_difference_in_changes_between_members_as_percent_of_their_mean_size": 3.9}, "PBEsol against r²SCAN": {"on_each_member's_sign": {"agree": 2, "disagree": 0}, "on_each_pair's_order": {"agree": 1, "disagree": 0}, "mean_difference": 0.065, "mean_absolute_difference_as_percent_of_the_mean_size": 0.0, "mean_absolute_difference_in_changes_between_members_as_percent_of_their_mean_size": 1.3}}}, {"quantity": "the change that the defect makes in an atom's Ti 2p binding energy, in eV", "methods_and_checks": ["XPS binding energies by ΔSCF in VASP 6.6.1, with plane waves to 420 eV and PAW potentials, in the meta-GGA r²SCAN, the meta-GGA LAK and the GGA PBEsol, each self-consistent. A binding energy is the total energy with one core electron taken from one atom, less the ground state's, with the atoms held. The valence electrons relax about the hole. The hole is spherical and has no spin, and the other core electrons are frozen, so there are no multiplets, spin–orbit splittings, satellites or widths. The structures were relaxed beforehand in our DFT code's r²SCAN. The runs have the one k-point (¼, ¼, 0), 0.2 eV of Gaussian smearing and no spin. The electron goes to the Fermi level, so the cell stays neutral. The hole's periodic images are removed by this study's own model of a Gaussian charge between grounded plates, with the oxide's calculated optical permittivity. The metal's electrons screen the hole, partly on its own atom, whose gain is counted in the bands within about 1 eV of the Fermi level. Holes are made only in the metal and within about 5.5 Å of it, since in so small a cell a further one and its images can pull the oxide's conduction band down to the Fermi level. The defect has the lowest form that a search found near its site, from starts that were built by rule or proposed by learned potentials. It's named as it was built, and its bonds show what it became. Only a few of the added and near atoms have a hole. Most near ones were picked for a bond to an added atom or for the largest change of their potential in our DFT code, so they aren't typical. The Fermi level sets its charge. Its own images are removed by that model too, with the static permittivity and a charge that is fitted to the far atoms' levels. Each binding energy is calculated as a difference from the same line in a gas, and put on an absolute scale by the measured Ti 2p₃/₂ at 465.4 eV in TiCl₄ (as given in Kahk, Faraday Discuss., 236, 364, 2022). A shift uses no measured value. Against measurements, this study's HSE06 values (r²SCAN's at metals) were off on average by 0.32 eV (28.4%) in 55 shifts of atoms at interfaces or defects (with the right sign in 50 of the 51 of 0.3 eV or more), 0.33 eV (12.1%) in 16 shifts between layers (with the right sign in 16 of the 16 of 0.3 eV or more) and 0.42 eV (42% of a typical shift of 1 eV) in 38 lines counted from another element's or from a metal's Fermi level. Our marks are 25% with nine right signs in ten for each of the first two groups, and 0.5 eV for the third. By those, the first misses. Without GeO₂'s values, whose miss led us to change Ge's PAW file, the first group was 0.29 eV (26.6%) off, and the first misses. 49 more measured values have no calculated one. A measured peak's assignment to a bonding is itself often inferred, and some were measured on another shell, as Ga's and Ge's 3d. As a test of the frozen core, HSE06's shifts between gas molecules were set against all-electron ΔSCF in PySCF: Ti 2p was, in one shift, 0.29 eV (7%) too large. Each value is one atom's, in one small model, and atoms of one bonding differ by a few tenths of an eV in a glass. The core is frozen but for the hole."], "members": [{"member": "O in place of N (built at N74), 3.5 Å into the electrode from the electrode's outer plane at interface 1: Ti96, bonded to the added O, with bonds to five N and one O", "r²SCAN": -0.07, "LAK": -0.08, "PBEsol": -0.05}, {"member": "O in place of N (built at N102), 1.1 Å into the electrode from the electrode's outer plane at interface 1: Ti84, bonded to the added O, with bonds to five N and one O", "r²SCAN": 0.09, "LAK": 0.08, "PBEsol": 0.08}], "agreement": {"margin": 0.1, "all methods": {"on_each_member's_sign": {"agree": 0, "disagree": 0, "too_close_to_tell": 2}, "on_each_pair's_order": {"agree": 1, "disagree": 0}}, "LAK against r²SCAN": {"on_each_member's_sign": {"agree": 0, "disagree": 0, "too_close_to_tell": 2}, "on_each_pair's_order": {"agree": 1, "disagree": 0}, "mean_difference": -0.01, "mean_absolute_difference_as_percent_of_the_mean_size": null, "mean_absolute_difference_in_changes_between_members_as_percent_of_their_mean_size": 0.0}, "PBEsol against r²SCAN": {"on_each_member's_sign": {"agree": 0, "disagree": 0, "too_close_to_tell": 2}, "on_each_pair's_order": {"agree": 1, "disagree": 0}, "mean_difference": 0.005, "mean_absolute_difference_as_percent_of_the_mean_size": null, "mean_absolute_difference_in_changes_between_members_as_percent_of_their_mean_size": 18.8}}}]}